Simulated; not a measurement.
{"formula": "MnPd2Pt9", "space_group": "P4/mmm", "property": "magnetic ground state among collinear orders", "method": {"name": "r²SCAN", "program": "dft", "known_error": "On metals of V to Ni other than oxides and halides in our tests, it told rightly whether a magnet has a net moment or is an antiferromagnet in 82 of 96, made strong magnets' net moments 14% too large on average, and gave moments to 13 of 22 that have no magnetic order. Its competing phases and elements may have used any of our builds. Put on one zero, their energies agreed within 0.13 meV per atom in nine of ten, but about one magnetic run in fifty ended in another state."}, "notes": ["The moments are spins alone, and a site's is that within a sphere whose radius is about 0.4 of its atom's shortest bond.", "A label such as Pt1 counts that element's sites, in the structure's order.", "The values with spin–orbit coupling rest on a further run, with no atom moved and the spins started along c. All the others leave it out.", "The polarisation is averaged over about 0.1 eV.", "Moments that are too large can reverse the polarisation's sign, as they do in iron.", "In our tests r²SCAN made most magnetic metals' net moments too large, a few by over half. A weak moment can be several times too large, and even a large one may not be real."], "caution": "Some of these results are doubtful; see the notes after them.", "structure": {"cell": {"a": 3.912, "c": 11.842}, "sites": [["Mn", "1a", 0, 0, 0], ["Pd", "2g", 0, 0, 0.3336], ["Pt", "1c", 0.5, 0.5, 0], ["Pt", "2e", 0, 0.5, 0.5], ["Pt", "2h", 0.5, 0.5, 0.3308], ["Pt", "4i", 0, 0.5, 0.1634]], "relaxed_in": "r²SCAN", "starting_structure": "a calculated one from the Alexandria database"}, "values": {"magnetic_order": "ferromagnetic", "kind_of_order_is_decided_in_this_method": true, "net_moment_μB_per_formula_unit": 5.18, "magnetisation_T": 0.33, "site_moments_μB": {"Mn": 4.09, "Pd": 0.05, "Pt1": 0.24, "Pt3": 0.06, "Pt4": 0.16}, "spin_polarisation_at_fermi_level_percent": 7, "with_spin_orbit": {"sizes_of_spin_moments_μB": {"Mn": 4.06, "Pt": {"from": 0.02, "to": 0.2}}, "net_spin_moment_μB_per_formula_unit": 4.79}, "without_it_on_the_same_k_points": {"sizes_of_spin_moments_μB": {"Mn": 4.09, "Pt": {"from": 0.02, "to": 0.21}}, "net_spin_moment_μB_per_formula_unit": 4.4}, "list_of_orders": [{"order": "parallel spins", "energy_meV_per_magnetic_atom": 0}, {"order": "spins opposed in none of the Mn–Mn pairs at 3.91 Å and all at 11.86 Å", "energy_meV_per_magnetic_atom": 4.4}, {"order": "spins opposed in 1/4 of the Mn–Mn pairs at 3.91 Å and none at 11.86 Å", "energy_meV_per_magnetic_atom": 10.9}, {"order": "spins opposed in half of the Mn–Mn pairs at 3.91 Å and none at 11.86 Å", "energy_meV_per_magnetic_atom": 16.5}, {"order": "spins opposed in all of the Mn–Mn pairs at 3.91 Å and none at 11.86 Å", "energy_meV_per_magnetic_atom": 63}]}, "ground_state": {"method": "r²SCAN", "program": "dft", "energy_above_hull_meV_per_atom": 0}, "notes_on_the_results": {"notes": ["By their coarse meshes of k-points, the list's energies can be several meV off.", "This is the lowest state found from seven collinear starts. The list's distances and energies, per Mn, are from rougher runs with fewer k-points, on the structure relaxed from parallel spins. With the full k-points, and relaxed only where that promised a gain, the best other state lies 6.8 meV per Mn higher. The list leaves out further states, from +22 up."]}}